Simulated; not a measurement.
{"formula": "Nb3Fe8Ni", "space_group": "R3m", "property": "relaxed structure and formation energy", "method": {"name": "r²SCAN", "program": "dft", "known_error": "On magnetic metals in our tests, it missed measured formation enthalpies by 0.08 eV per atom and volumes by 2% on average. Its competing phases and elements may have used any of our builds. Put on one zero, their energies agreed within 0.13 meV per atom in nine of ten, but about one magnetic run in fifty ended in another state."}, "notes": ["A learned potential took the relaxation's first steps, and DFT finished it. No distortion of lower symmetry was looked for, except any that an order of spins or orbitals brings, so the crystal may be unstable against one.", "The hull is built from a list of measured and predicted phases of these elements, in the same method. Most of those were relaxed by a learned potential and then loosely by DFT, which in a few left the potential's cell as it was.", "In our tests the cohesive energies of 22 transition metals missed by 0.4 eV per atom on average, and a compound carries its elements' errors in proportion.", "The states at the Fermi level are averaged over about 0.1 eV.", "A label such as Nb1 counts that element's sites, in the structure's order.", "The formation energy is relative to bcc Nb, ferromagnetic bcc Fe and ferromagnetic fcc Ni.", "Our list of phases has no other structure of this formula, so none was compared.", "r²SCAN puts the magnetic metals Cr, Fe and Co too low in energy beside many of their compounds, so one that has been made can seem unstable, most of all where that element is among its competing phases. In our tests, the formation energies of CoSb, Co₂P, Zr₂Co, HfCo₂, FeGe, FeSi and Cr₃Si lay about 0.1 to 0.2 eV per atom above measured ones, but those of Pt's alloys with Cr or Fe (CrPt₃, FePt, FePt₃ and Fe₃Pt) lay about as far below.", "r²SCAN can give a metal moments that are too large, or that the real one lacks, and can choose the wrong order."], "structure": {"cell": {"a": 4.799, "c": 23.591}, "sites": [["Nb", "3a", 0, 0, 0], ["Nb", "3a", 0, 0, 0.1273], ["Nb", "3a", 0, 0, 0.509], ["Fe", "3a", 0, 0, 0.3156], ["Fe", "3a", 0, 0, 0.815], ["Fe", "9b", 0.1661, 0.8339, 0.3979], ["Fe", "9b", 0.1671, 0.8329, 0.8998], ["Ni", "3a", 0, 0, 0.6285]], "relaxed_in": "r²SCAN", "before_relaxation": {"source": "a calculated one from the Alexandria database", "space_group": "R3m", "cell": {"a": 4.771, "c": 23.337}, "sites": [["Nb", "3a", 0, 0, 0], ["Nb", "3a", 0, 0, 0.1275], ["Nb", "3a", 0, 0, 0.5106], ["Fe", "3a", 0, 0, 0.3165], ["Fe", "3a", 0, 0, 0.8163], ["Fe", "9b", 0.1671, 0.8329, 0.3992], ["Fe", "9b", 0.1675, 0.8325, 0.9003], ["Ni", "3a", 0, 0, 0.6309]]}}, "values": {"formation_energy_eV_per_atom": 0.02, "energy_above_hull_meV_per_atom": 75, "cohesive_energy_eV_per_atom": 5.09, "band_gap_eV": 0.0, "states_at_fermi_level_per_eV_per_atom": 0.96, "unenhanced_sommerfeld_coefficient_mJ_per_K2_per_mol_of_atoms": 2.26, "density_g_per_cm3": 8.3, "volume_Å3_per_atom": 13.07, "magnetic_order": "ferrimagnetic", "kind_of_order_is_decided_in_this_method": true, "net_moment_μB_per_formula_unit": 16.38, "dimensions_of_bonding": 3, "is_polar": true, "nearest_neighbours_Å": {"Fe–Fe": 2.38, "Nb–Fe": 2.74, "Fe–Ni": 2.79}, "neighbours": {"Nb1": "12 Fe (3 at 2.74, 3 at 2.80 and 6 at 2.84 Å), 3 Ni at 2.91 Å and 1 Nb at 3.00 Å", "Nb2": "12 Fe (3 at 2.81, 6 at 2.82 and 3 at 2.85 Å) and 4 Nb at 3.00 Å", "Nb3": "12 Fe (6 at 2.76, 3 at 2.84 and 3 at 2.96 Å), 1 Ni at 2.82 Å and 3 Nb at 3.00 Å", "Fe1": "6 Fe (3 at 2.38 and 3 at 2.39 Å), 3 Nb at 2.80 Å and 3 Ni at 2.81 Å [icosahedron]", "Fe2": "6 Fe (3 at 2.42 and 3 at 2.43 Å) and 6 Nb (3 at 2.81 and 3 at 2.84 Å) [icosahedron]", "Fe3": "6 Fe at 2.38 to 2.42 Å, 1 Ni at 2.79 Å and 5 Nb (2 at 2.82, 2 at 2.84 and 1 at 2.96 Å) [icosahedron]", "Fe4": "6 Fe (3 at 2.39, 2 at 2.40 and 1 at 2.43 Å), 4 Nb (1 at 2.74, 2 at 2.76 and 1 at 2.85 Å) and 2 Ni at 2.81 Å [icosahedron]", "Ni": "12 Fe (3 at 2.79 and 9 at 2.81 Å) and 4 Nb (1 at 2.82 and 3 at 2.91 Å)"}, "lowest_mixture_of_other_formulas": [{"formula": "NbFe5", "space_group": "F-43m", "share_of_atoms": 0.8, "formation_energy_eV_per_atom": -0.019, "structure_is_from": "Alexandria"}, {"formula": "Nb7Ni6", "space_group": "R-3m", "share_of_atoms": 0.13, "formation_energy_eV_per_atom": -0.21, "structure_is_from": "the Materials Project"}, {"formula": "Nb2Ni", "space_group": "I4/mcm", "share_of_atoms": 0.07, "formation_energy_eV_per_atom": -0.169, "structure_is_by_analogy": true}], "energy_above_that_mixture_meV_per_atom": 75}, "run_times": {"relaxation_and_ground_state": ["The learned potential PET-OMat, first guess at the structure, which DFT may not use (12 atoms): 10 s on 4 vCPUs (AMD EPYC).", "r²SCAN single point, 3 runs (12 atoms, spin-polarised): from 44 s (64 k-points) to 2.5 min (196 k-points, light settings) on 4 vCPUs (AMD EPYC), summing to 4.4 min.", "r²SCAN relaxation, 5 runs (spin-polarised): from 25 s (12 atoms, 256 k-points, 6 steps) to 97 s (24 atoms, 120 k-points, 7 steps) on 16 vCPUs (AMD EPYC), summing to 3.5 min.", "r²SCAN single point, 15 runs (12 atoms, light settings): from 16 s (242 k-points) to 61 s (196 k-points, spin-polarised) on 4 vCPUs (AMD EPYC), summing to 8.4 min.", "r²SCAN single point, 15 runs (spin-polarised): from 18 s (24 atoms, 121 k-points, light settings) to 68 s (24 atoms, 294 k-points) on 16 vCPUs (AMD EPYC), summing to 8.2 min.", "r²SCAN single point with band energies (12 atoms, 784 k-points, bands at 154 k-points, spin-polarised): 56 s on 16 vCPUs (AMD EPYC).", "Together these used 4.2 vCPU-hours."]}}